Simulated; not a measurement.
{"formula": "Nb4SnSiC2", "space_group": "P-6m2", "property": "relaxed structure and formation energy", "method": {"name": "r²SCAN", "program": "dft", "known_error": "On alloys and other crystals with few anions or none in our tests, it missed measured formation enthalpies by 0.05 eV per atom and volumes by 1.5% on average. Its competing phases and elements may have used any of our builds. Put on one zero, their energies agreed within 0.13 meV per atom in nine of ten, but about one magnetic run in fifty ended in another state."}, "notes": ["A learned potential took the relaxation's first steps, and DFT finished it. No distortion of lower symmetry was looked for, except any that an order of spins or orbitals brings, so the crystal may be unstable against one.", "The values with spin–orbit coupling rest on a further run, with no atom moved. All the others leave it out.", "The hull is built from a list of measured and predicted phases of these elements, in the same method. Most of those were relaxed by a learned potential and then loosely by DFT, which in a few left the potential's cell as it was.", "In our tests the cohesive energies of 22 transition metals missed by 0.4 eV per atom on average, and a compound carries its elements' errors in proportion.", "The states at the Fermi level are averaged over about 0.1 eV.", "A label such as Nb1 counts that element's sites, in the structure's order.", "Our list of phases has no other structure of this formula, so none was compared.", "r²SCAN puts grey tin, the reference for Sn, about 0.1 eV per atom too far below white tin, the metal (against the real difference in Mehl et al., arXiv:2010.07168). So a metal's formation energy can be about 0.1 eV too high for each Sn atom, as our fit to measured intermetallics also finds, with a wide scatter. That changes its energy above the hull only where elemental Sn is a competing phase."], "values": {"formation_energy_eV_per_atom": -0.543, "energy_above_hull_meV_per_atom": 85, "cohesive_energy_eV_per_atom": 6.65, "band_gap_eV": 0.0, "states_at_fermi_level_per_eV_per_atom": 0.51, "unenhanced_sommerfeld_coefficient_mJ_per_K2_per_mol_of_atoms": 1.21, "density_g_per_cm3": 7.56, "volume_Å3_per_atom": 14.9, "magnetic_order": "none", "formation_energy_with_spin_orbit_eV_per_atom": -0.543, "band_gap_with_spin_orbit_eV": 0.0, "states_at_fermi_level_with_spin_orbit_per_eV_per_atom": 0.5, "dimensions_of_bonding": 3, "is_polar": false, "nearest_neighbours_Å": {"Nb–C": 2.2, "Nb–Si": 2.65, "Nb–Sn": 2.98}, "neighbours": {"Nb1": "3 C at 2.22 Å, 3 Si at 2.65 Å and 9 Nb (3 at 3.00 and 6 at 3.25 Å)", "Nb2": "3 C at 2.20 Å, 3 Sn at 2.98 Å and 9 Nb (3 at 3.00 and 6 at 3.25 Å)", "Sn": "6 Nb at 2.98 Å and 6 Sn at 3.25 Å [anticuboctahedron]", "Si": "6 Nb at 2.65 Å [trigonal prism]", "C": "6 Nb (3 at 2.20 and 3 at 2.22 Å) [CNb₆ octahedron, angles 86 to 95°]"}, "shortest_distances_of_other_pairs_Å": {"Si–Si": 3.25}, "lowest_mixture_of_other_formulas": [{"formula": "Nb6C5", "space_group": "P3_112", "share_of_atoms": 0.535, "formation_energy_eV_per_atom": -0.702, "structure_is_by_analogy": true}, {"formula": "Nb5Si3", "space_group": "I4/mcm", "share_of_atoms": 0.222, "formation_energy_eV_per_atom": -0.738, "structure_is_from": "the Materials Project"}, {"formula": "Sn", "share_of_atoms": 0.125}, {"formula": "Nb10Si6C", "space_group": "P-31m", "share_of_atoms": 0.118, "formation_energy_eV_per_atom": -0.747, "structure_is_by_analogy": true}], "energy_above_that_mixture_meV_per_atom": 85}, "structure": {"cell": {"a": 3.245, "c": 13.069}, "sites": [["Nb", "2g", 0, 0, 0.3564], ["Nb", "2h", "1/3", "2/3", 0.1771], ["Sn", "1a", 0, 0, 0], ["Si", "1d", "1/3", "2/3", 0.5], ["C", "2i", "2/3", "1/3", 0.2648]], "relaxed_in": "r²SCAN", "before_relaxation": {"source": "a calculated one from the Open Quantum Materials Database", "space_group": "P-6m2", "cell": {"a": 3.24, "c": 13.267}, "sites": [["Nb", "2g", 0, 0, 0.3558], ["Nb", "2h", "1/3", "2/3", 0.1761], ["Sn", "1a", 0, 0, 0], ["Si", "1d", "1/3", "2/3", 0.5], ["C", "2i", "2/3", "1/3", 0.2644]]}}, "notes_on_the_results": {"notes": ["Through its 3 C, each Nb shares edges with 3 Nb, and corners with 9 Nb (Nb–C–Nb 94 to 179°). That count leaves out Sn and Si.", "The formation energy is relative to bcc Nb, grey Sn, diamond Si and graphite.", "No lower state came from starting with parallel or opposed spins."]}, "run_times": {"relaxation_and_ground_state": ["The learned potential PET-MAD, first guess at the structure, which DFT may not use (8 atoms): 11 s on 4 vCPUs (Intel Xeon).", "r²SCAN single point, 11 runs: from 7 s (8 atoms, 432 k-points, light settings) to 34 s (16 atoms, 242 k-points, spin-polarised, light settings) on 4 vCPUs, summing to 2.8 min.", "r²SCAN single point, 2 runs (16 atoms, spin-polarised, light settings): 14 s (216 k-points) and 42 s (288 k-points) on 16 vCPUs.", "r²SCAN relaxation (8 atoms, 432 k-points, 5 steps): 22 s on 4 vCPUs (Intel Xeon).", "r²SCAN single point with band energies (8 atoms, 432 k-points, bands at 150 k-points): 35 s on 4 vCPUs (Intel Xeon).", "r²SCAN single point with density of states (8 atoms, 243 k-points, 1,944-point k-mesh for the density of states): 19 s on 4 vCPUs (AMD EPYC).", "r²SCAN+SOC single point with density of states (8 atoms, 243 k-points, 1,944-point k-mesh for the density of states): 21 s on 16 vCPUs (Intel Xeon).", "Together these used 37 vCPU-minutes."]}}